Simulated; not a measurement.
{"formula": "Rb2Ca2BiP", "space_group": "P4mm", "property": "electric field gradients and quadrupole couplings", "method": {"name": "r²SCAN+rVV10", "program": "dft", "known_error": "In our tests on 74 crystals, 83 quadrupole couplings of various elements lay typically 10% from the measured ones, and within 25% four times in five, though small ones can be far off."}, "notes": ["The gradients are for atoms at rest. Vzz is the tensor's principal value of largest size. A coupling is the size of eQVzz/h, for the isotope's tabulated quadrupole moment Q (Stone, IAEA, INDC(NDS)-0833, 2021, and for Bi arXiv:2503.19488). A site's number counts its element's sites in the structure's order. The gradients are calculated with harder PAW data than usual, which can change the gradients at elements other than Bi by about a tenth.", "Spin–orbit coupling is left out, which can move the gradients at and beside Bi. In our tests it moved some heavy elements' by next to nothing, and Bi's in Bi₂Se₃ by over half.", "The remaining notes are on the crystal's structure and ground state.", "Without spin–orbit coupling, the gap in r²SCAN+rVV10 of a compound of Pb, Bi or Po can be far wider than the real one, as it is in PbTe and Bi₂Te₃.", "With spin–orbit coupling a gap in r²SCAN+rVV10 is usually too narrow, so it needn't be nearer the real one than the gap without."], "values": {"sites": {"Rb1": {"Vzz_1e21_V_per_m2": -1.33, "asymmetry": 0.0, "isotope": "87Rb", "quadrupole_coupling_size_MHz": 4.28, "highest_NQR_line_MHz": 2.14}, "Rb2": {"Vzz_1e21_V_per_m2": -0.46, "asymmetry": 0.0, "isotope": "87Rb", "quadrupole_coupling_size_MHz": 1.47, "highest_NQR_line_MHz": 0.734}, "Ca": {"Vzz_1e21_V_per_m2": -2.4, "asymmetry": 0.61, "isotope": "43Ca", "quadrupole_coupling_size_MHz": 2.36, "highest_NQR_line_MHz": 0.487}, "Bi": {"Vzz_1e21_V_per_m2": 18.4, "asymmetry": 0.0, "Vzz_axis": "along c", "isotope": "209Bi", "quadrupole_coupling_size_MHz": 188, "highest_NQR_line_MHz": 31.3}, "P": {"Vzz_1e21_V_per_m2": 0.88, "asymmetry": 0.0}}}, "structure": {"cell": {"a": 5.204, "c": 8.209}, "sites": [["Rb", "1a", 0, 0, 0], ["Rb", "1b", 0.5, 0.5, 0.2599], ["Ca", "2c", 0.5, 0, 0.6556], ["Bi", "1a", 0, 0, 0.4344], ["P", "1b", 0.5, 0.5, 0.8164]], "relaxed_in": "r²SCAN+rVV10", "starting_structure": "a calculated one from the Open Quantum Materials Database"}, "ground_state": {"method": "r²SCAN+rVV10", "program": "dft", "energy_above_hull_meV_per_atom": 32, "magnetic_order": "none"}, "notes_on_the_results": {"notes": ["By Löwdin's projections, Bi's p orbital along the axis of Vzz holds 1.45 electrons, and the two across it 1.52 each on average. These counts move charge from anions to cations, so they compare only between sites with like neighbours, and to about 0.03 electron. In our tests an imbalance of under 0.2 electron followed the gradient poorly."]}, "run_times": {"this_property": ["r²SCAN+rVV10 single point with electric field gradients (6 atoms, 245 k-points, 800 eV cutoff): 53 s on 4 vCPUs (Intel Xeon).", "r²SCAN+rVV10 single point (6 atoms, 245 k-points): 22 s on 4 vCPUs (Intel Xeon).", "Together these used 5.0 vCPU-minutes."]}}